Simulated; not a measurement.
{"formula": "BaAuInSn2", "space_group": "Imm2", "property": "Bader charges", "method": {"name": "r²SCAN, with Bader's analysis of the density", "program": "our DFT code", "known_error": "In our tests on over 100 crystals, our DFT code's and VASP's mean charges of an element differed by 0.01 e in the median, and by about 0.3 e at most, in perchlorates, where our DFT code's match a calculation with all the electrons."}, "notes": ["Sites are numbered by element in the order of the structure's list, and are given only where an element's atoms differ by 0.05 e or more.", "A Bader charge is not an oxidation state: in a salt it's usually smaller, and in an alloy it also counts how the atoms share the space.", "Our own script averages the atoms' charges, and gives any maximum of the density on a bond between two like atoms of a non-metal or metalloid to those atoms.", "Electrons between the atoms, as in an electride, count as an atom's unless the density has a maximum there.", "The values leave out spin–orbit coupling."], "structure": {"cell": {"a": 4.902, "b": 5.038, "c": 11.487}, "sites": [["Ba", "2a", 0, 0, 0], ["Au", "2a", 0, 0, 0.3638], ["In", "2b", 0, 0.5, 0.2561], ["Sn", "2a", 0, 0, 0.6006], ["Sn", "2b", 0, 0.5, 0.7495]], "relaxed_in": "r²SCAN", "starting_structure": "a calculated one from the Alexandria database"}, "values": {"mean_charges_e": {"Ba": 1.29, "Au": -1.08, "In": 0.15, "Sn": -0.18}, "charges_of_unlike_sites_e": {"Sn1": -0.37, "Sn2": 0.01}, "mean_basin_volumes_Å3": {"Ba": 28.6, "Au": 29.3, "In": 25.4, "Sn": 29.3}}, "ground_state": {"method": "r²SCAN", "program": "our DFT code", "energy_above_hull_meV_per_atom": 1, "magnetic_order": "none"}, "run_times": {"this_property": ["Our DFT code, r²SCAN single point with Bader charges (5 atoms, 600 k-points): 25 s on 4 vCPUs (AMD EPYC)."]}}